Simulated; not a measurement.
{"formula": "La2CoFeO6", "space_group": "P2_1/c", "property": "effective masses", "method": {"name": "r²SCAN+U without spin–orbit coupling or phonons, as the bare bands' conductivity masses, averaged over each edge's carriers at 300 K", "program": "The DFT code and BoltzTraP2 26.3.1", "known_error": "We have no test on magnets, whose masses depend strongly on the functional and the U."}, "notes": ["A carrier's mass is the harmonic mean over directions.", "The distance to the next band is the least at one k-point, among the states within 0.1 eV of the edge.", "A density-of-states mass is that of one band with both spins which would hold as many carriers.", "The moments are held in their order, which a real crystal may have lost at 300 K. Another order, even of nearly the same energy, can halve or double a heavy mass.", "These masses can depend strongly on the U, and with the same U two codes differed by a quarter in one of our tests. Real carriers in such a crystal may hop as small polarons, which are left out.", "Coordinates of k are in the reciprocal axes of the conventional cell.", "The remaining notes are on the crystal's structure and ground state.", "In our tests on oxides, the gap in r²SCAN with a U missed measured ones by 0.5 eV on average, and was about as often too wide as too narrow.", "r²SCAN+U can choose the wrong magnetic order, or give one to a crystal that really has none."], "caution": "Some of these results are doubtful; see the notes after them.", "structure": {"cell": {"a": 5.499, "b": 5.462, "c": 9.479, "beta": 125.33}, "sites": [["La", "4e", 0.2448, 0.0202, 0.7493], ["Co", "2a", 0, 0, 0], ["Fe", "2d", 0.5, 0, 0.5], ["O", "4e", 0.1875, 0.23, 0.465], ["O", "4e", 0.2335, 0.7231, 0.4648], ["O", "4e", 0.3118, 0.0069, 0.2461]], "relaxed_in": "r²SCAN+U (U = 2.3 eV on Co and 2.5 eV on Fe)", "starting_structure": "a calculated one from the Materials Project"}, "values": {"electron_mass_mₑ": 1.3, "electron_masses_by_direction_mₑ": {"at 5° from the normal to the ab plane": 0.71, "along b": 2.1, "at 5° from a": 2.2}, "electron_density_of_states_mass_mₑ": 1.1, "effective_density_of_conduction_states_at_300_K_per_cm3": 3e+19, "conduction_bottom_at": "Γ", "distance_to_the_next_conduction_band_of_its_spin_eV": 0.09, "distance_to_the_conduction_bottom_of_the_other_spin_eV": 0.26, "hole_mass_mₑ": 1.1, "hole_masses_by_direction_mₑ": {"along b": 0.79, "along a": 0.89, "normal to the ab plane": 2.6}, "hole_density_of_states_mass_mₑ": 1.4, "effective_density_of_valence_states_at_300_K_per_cm3": 4.3e+19, "valence_top_at": "zone-boundary point k = (0.5, 0, 0)", "distance_to_the_next_valence_band_of_its_spin_eV": 0.0, "distance_to_the_valence_top_of_the_other_spin_eV": 0.24}, "ground_state": {"method": "r²SCAN+U", "program": "dft", "energy_above_hull_meV_per_atom": 0, "magnetic_order": "ferromagnetic"}, "notes_on_the_results": {"notes": ["A check of the slopes at some points suggests that the interpolation makes the electrons about 8% too heavy."]}, "run_times": {"this_property": ["r²SCAN+U single point with band energies, 2 runs (20 atoms, 200 k-points, spin-polarised): 2.1 min (bands at 67 k-points) and 5.4 min (bands at 168 k-points) on 4 vCPUs (Intel Xeon).", "r²SCAN+U single point with band energies, 4 runs (20 atoms, 200 k-points, spin-polarised): from 71 s to 4.4 min (both of those: bands at 320 k-points) on 16 vCPUs (Intel Xeon), summing to 8.9 min.", "BoltzTraP2, band interpolation and Boltzmann transport (20 atoms, 13 bands, 751 irreducible k-points): 47 s on 4 vCPUs (AMD EPYC).", "Together these used 2.9 vCPU-hours."]}}